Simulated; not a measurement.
{"formula": "Hf", "space_group": "P6_3/mmc", "property": "relaxed structure and formation energy", "method": {"name": "r²SCAN", "program": "dft", "known_error": "On elements in our tests, it missed measured volumes by 1.5% on average. Its competing phases and elements may have used one too. Put on one zero, their energies agreed within 0.13 meV per atom in nine of ten, but about one magnetic run in fifty ended in another state."}, "notes": ["A learned potential took the relaxation's first steps, and DFT finished it. No distortion of lower symmetry was looked for, except any that an order of spins or orbitals brings, so the crystal may be unstable against one.", "The values with spin–orbit coupling rest on a further run, with no atom moved. All the others leave it out.", "The hull is built from a list of measured and predicted phases of these elements, in the same method. Most of those were relaxed by a learned potential and then loosely by DFT, which in a few left the potential's cell as it was.", "In our tests the cohesive energies of 22 transition metals missed by 0.4 eV per atom on average, and a compound carries its elements' errors in proportion.", "The states at the Fermi level are averaged over about 0.1 eV.", "A label such as Hf1 counts that element's sites, in the structure's order.", "A crystal with this formula and space group has been made, but this one began from another, predicted structure, and needn't have the same arrangement of atoms.", "The formation energy is relative to hcp Hf."], "values": {"formation_energy_eV_per_atom": 0.055, "energy_above_hull_meV_per_atom": 55, "cohesive_energy_eV_per_atom": 6.31, "band_gap_eV": 0.0, "states_at_fermi_level_per_eV_per_atom": 1.04, "unenhanced_sommerfeld_coefficient_mJ_per_K2_per_mol_of_atoms": 2.46, "density_g_per_cm3": 13.17, "volume_Å3_per_atom": 22.51, "magnetic_order": "none", "formation_energy_with_spin_orbit_eV_per_atom": 0.054, "band_gap_with_spin_orbit_eV": 0.0, "states_at_fermi_level_with_spin_orbit_per_eV_per_atom": 1.04, "dimensions_of_bonding": 3, "is_polar": false, "nearest_neighbours_Å": {"Hf–Hf": 3.15}, "neighbours": {"Hf1": "12 Hf (6 at 3.15 and 6 at 3.19 Å) [cuboctahedron]", "Hf2": "12 Hf (6 at 3.15 and 6 at 3.19 Å) [anticuboctahedron]"}}, "measured": ["Measured on Hf (α, A3, P63/mmc): Sommerfeld coefficient 2.21 mJ/(K²·mol of atoms).", "Measured on Hf (phase not stated): band gap 0 eV (a metal, no gap).", "Measured on Hf (α, A3, P63/mmc): cohesive energy 148 kcal/mol, or 6.418 eV per atom (heat of sublimation at 298 K).", "Measured on Hf (α, A3, P63/mmc): cohesive energy 148 kcal/mol (heat of sublimation at 298 K).", "Measured on Hf (α, P63/mmc): density 13.1 g/cm³ (300 K).", "Measured on Hf (hcp, P63/mmc): density 13.1 g/cm³ (293 K)."], "structure": {"cell": {"a": 3.193, "c": 10.196}, "sites": [["Hf", "2a", 0, 0, 0], ["Hf", "2c", "1/3", "2/3", 0.25]], "relaxed_in": "r²SCAN", "before_relaxation": {"source": "a calculated one from the Alexandria database", "space_group": "P6_3/mmc", "cell": {"a": 3.197, "c": 10.176}, "sites": [["Hf", "2a", 0, 0, 0], ["Hf", "2c", "1/3", "2/3", 0.25]]}}, "notes_on_the_results": {"notes": ["Another structure of this formula, a measured one (COD 1539076) in space group P6_3/mmc too but with its atoms arranged differently, lies 55 meV per atom below the crystal. That structure has a formation energy of 0.000 eV per atom and 22.4 Å³ per atom, and is listed with 2 atoms in its primitive cell. On its own mesh of k-points, that structure's gap is zero in r²SCAN.", "No lower state came from starting with parallel or opposed spins."]}, "run_times": {"relaxation_and_ground_state": ["The learned potential PET-MAD, first guess at the structure, which DFT may not use (4 atoms): 13 s on 4 vCPUs (AMD EPYC).", "r²SCAN single point, 7 runs: from 7 s (4 atoms, 147 k-points, spin-polarised) to 26 s (8 atoms, 288 k-points, spin-polarised, light settings) on 4 vCPUs (AMD EPYC), summing to 92 s.", "r²SCAN relaxation (4 atoms, 576 k-points, 4 steps): 12 s on 4 vCPUs (AMD EPYC).", "r²SCAN relaxation (4 atoms, 3,087 k-points, 6 steps): 12 s on 16 vCPUs (AMD EPYC).", "r²SCAN single point with band energies (4 atoms, 576 k-points, bands at 212 k-points): 16 s on 4 vCPUs (AMD EPYC).", "r²SCAN single point with density of states (4 atoms, 1,944 k-points): 12 s on 4 vCPUs (AMD EPYC).", "r²SCAN+SOC single point with density of states (4 atoms, 1,944 k-points): 18 s on 16 vCPUs (AMD EPYC).", "Together these used 18 vCPU-minutes."]}}